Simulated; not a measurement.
{"formula": "V3Au", "space_group": "Pm-3n", "property": "surface energy and work function", "of": {"face": "(1 0 0)", "terminations": ["half a plane of V, with V2Au at 1.22 Å beneath it as cut", "half a plane of V, with V2Au at 1.22 Å beneath it as cut"]}, "method": {"name": "r²SCAN on a slab", "program": "dft", "known_error": "In our r²SCAN tests on four faces of Fe and Ni, work functions were 0.25 to 1.0 eV too low, and Fe's mean surface energy matched measurement; other magnets' are untested."}, "notes": ["The slab was started in the crystal's magnetic order, and no other was tried at the face.", "The surface stress is rough: in our test on one face of a metal, it went from 0.8 to 1.9 N/m with the mesh and the thickness.", "The moments are sizes, for each element's outermost atoms, however deep those lie. Each is within a sphere whose radius is about 0.4 of its atom's shortest bond, so a change in that bond at the face changes the value by that alone.", "The cut leaves half of one plane on each side, and a face that ends in a whole plane can have very different values.", "The cut breaks 37.7 V–V (2.44 to 3.00 Å) and 25.2 V–Au (2.72 to 2.74 Å) bonds per nm², for the two new faces together.", "The slab's two sides end in the same planes, but their atoms may lie differently, so its energy and stress are their means, and any pair of numbers has one for each.", "The slab is bare and stoichiometric. A learned potential (PET-OMat) chose its cut and starting positions, from which r²SCAN relaxed it, with its middle held. A reconstruction may have been missed, and no other thickness was tried.", "The values leave out spin–orbit coupling.", "The remaining notes are on the crystal's structure and ground state.", "r²SCAN can give a metal moments that are too large, or that the real one lacks, and can choose the wrong order."], "caution": "The crystal's structure or ground state is in some doubt; see the notes after the results.", "values": {"mean_surface_energy_J_per_m2": 2.37, "work_function_eV": [4.11, 4.22], "mean_tensile_surface_stress_averaged_over_directions_N_per_m": 0.9, "outer_atoms_move_out_from_slab_middle_A": [{"V": -0.09}, {"V": -0.08}], "moment_within_spheres_of_topmost_atoms_μB": [{"V": 1.86}, {"V": 1.94}], "their_moment_within_spheres_in_the_crystal_μB": [{"V": 1.15}, {"V": 1.15}]}, "structure": {"cell": {"a": 4.884}, "sites": [["V", "6c", 0.25, 0, 0.5], ["Au", "2a", 0, 0, 0]], "relaxed_in": "r²SCAN", "starting_structure": "a calculated one from the Materials Project", "slab": {"atoms": 48, "thickness_A": 14.7, "surface_cell": {"a": 4.88, "b": 9.77, "gamma": 89.7}}}, "ground_state": {"method": "r²SCAN", "program": "dft", "energy_above_hull_meV_per_atom": 0, "magnetic_order": "antiferromagnetic"}, "notes_on_the_results": {"notes": ["Another cut of this face gives 2.35 J/m², as the mean of its two sides.", "Another cut of this face gives 2.4 J/m².", "The remaining notes are on the crystal's structure and ground state.", "In its magnetic order, a distortion strains the crystal by up to 0.6%, which is averaged out in the structure that is given."]}, "run_times": {"this_property": ["The learned potential PET-OMat, first guess at the structure, which DFT may not use (8 atoms): 7 s on 4 vCPUs (Intel Xeon).", "The learned potential PET-OMat, screening and relaxations of candidate slabs, 3 runs (at most 96 atoms): from 33 s (1 face) to 93 s (8 faces) on 16 vCPUs (Intel Xeon), summing to 3.1 min.", "r²SCAN relaxation in a fixed cell, 6 runs (spin-polarised, cell with vacuum): from 13 min (32 atoms, 36 k-points, 5 steps) to 2.1 h (48 atoms, 36 k-points, 7 steps) on 16 vCPUs (AMD EPYC), summing to 5.9 h.", "r²SCAN single point, 10 runs (spin-polarised): from 2.2 min (8 atoms, 2,016 k-points) to 22 min (24 atoms, 144 k-points, cell with vacuum) on 16 vCPUs, summing to 1.7 h.", "r²SCAN single point (48 atoms, 72 k-points, spin-polarised, cell with vacuum): 15 min on 32 vCPUs (AMD EPYC).", "r²SCAN relaxation in a fixed cell, unfinished (64 atoms, 24 k-points, spin-polarised, cell with vacuum): 7.0 h on 16 vCPUs (Intel Xeon).", "Together these used 242 vCPU-hours.", "These runs were for 7 cuts of its faces together."]}}